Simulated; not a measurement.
{"what": "The passage of one Ga atom through monolayer 1T-HfSe₂ with no defect.", "series": ["Metals through monolayer 1T-HfSe₂ with no defect (the metal changes)", "Ga through openings in monolayer 1T-HfSe₂ (the opening changes)", "Ga through sheets with no defect (the sheet changes)"], "method": "Plane-wave PAW DFT in our DFT code, with a smooth cutoff about 450 eV, Gaussian smearing of 0.01 eV, a dipole correction and a search for lower electronic states at each minimum and top. Structures, and every value that names no other method, are from r²SCAN+rVV10 on Γ alone, at its own lattice constant. The values of HSE06+rVV10, rev-vdW-DF2, RPBE are single points at those structures, and not their own minima or saddles. HSE06's rVV10 has our DFT code's own fitted damping. RPBE has no dispersion. Each value under energies includes the change that r²SCAN+rVV10 gave on a Γ-centred 3×3 k-mesh. The periodic cell is neutral, with one guest, and the sheet free-standing, with no substrate, metal film or field. Energies are static, with no zero-point or thermal terms, and with collinear spin and no spin–orbit coupling.", "search": "The learned potential PET-MAD-S 1.6 proposed the structures: it dropped the atom on up to ten spots of each face (or of one, where they're alike) and put it at 16 random places in the sheet, all within 2.5 Å of the cell's middle, and relaxed 14 ways through, of which 2 had their minima relaxed in DFT. The minima and tops given here were then relaxed in r²SCAN+rVV10, with every atom free and the cell fixed, the tops by a climbing elastic band. The atom was also dropped on any of the usual sites that those lacked in r²SCAN+rVV10 itself. The path is the lowest over all those hops, which may be joined through copies by symmetry. Hops that looked far lower than the highest weren't climbed. No path was tried on which the atom stays behind in place of one of the sheet's, so a lower route may exist. The landings and the path were chosen on the coarser k-mesh. In choosing the deepest minimum, one more within 0.15 eV of the lowest was also compared on the finer one.", "lab_check": "The barriers are unchecked, as we found no measured one for a metal's passage through a known opening. Against related measurements, mostly on supported sheets or bulk crystals, r²SCAN+rVV10 missed two of our marks. Taking a top under the free atom's energy plus 0.3 eV as passable, it gave 4 of 5 reported outcomes (3 of them inferred with DFT's help), but not the only one that was blocked, Au at bilayer silica. For K on graphene it gave a binding 46% (0.46 eV) stronger, and a height just over 7% lower, than those on graphite, against marks of 25% and 7%. It met our marks on 6 bond lengths in graphene's holes (1.2% off on average; 4 are EXAFS fits of N-doped carbon powders) and on adatoms' sites and magnetism (5 of 6 right, but not Co's site).", "known_errors": "The search can miss a lower path or minimum. A second one, with other random starts and twice the effort, moved 5 of 58 random cases' barriers by over 0.1 eV: one down by 0.4 eV (53%), and four up by 8 to 14%. Another learned potential led DFT to a barrier over 0.1 eV lower in 2 of 27 (by 4 to 5%), and to such a deeper minimum in 1 of 28 (by 7% of its binding). Cells about twice as large moved 10 barriers by 0.05 eV on average (1.5% of their mean, but 45% of the smallest), and their binding energies by up to 7%, though the cases that depend most on the k-mesh weren't among them. In 4 cases VASP, on the same structures, differed by up to 0.02 eV in the barrier (at most 8%) and up to 0.13 eV in the binding energy (29% of that one).", "definitions": "A minimum counts if the guest has pulled none of the sheet's atoms from its place, or else only where no other was found. A landing is the lowest such one that an atom dropped from that side relaxed into, which can lie within the sheet, or at which the proposed paths stopped at over 2.1 Å from the middle on that side, if the way from there has the same top. A barrier is the path's top over that landing, so it leaves out the energy to get away again afterwards. The binding energy is the free atom's and the empty sheet's, less that of the deepest minimum that counts, which needn't lie on the path. A height is over the sheet's middle plane, as that lies about the atom. The solid metal is α-Ga.", "doubts": ["Some of these results are doubtful; see the notes after them."], "empty_sheet": {"cell": "Hf16Se32", "unstrained_lattice_constant_A": 3.755, "faces_are_alike": true, "widest_straight_channel_radius_to_the_nuclei_A": 1.24, "cell_moment_muB": {"r²SCAN+rVV10": 0.0, "HSE06+rVV10": 0.0, "rev-vdW-DF2": 0.0, "RPBE": 0.0}, "highest_filled_and_lowest_empty_level_from_the_upper_vacuum_eV": {"r²SCAN+rVV10": [-5.88, -4.96], "HSE06+rVV10": [-6.13, -4.84]}}, "free_atom_moment_muB": {"r²SCAN+rVV10": 1.0, "HSE06+rVV10": 1.0, "rev-vdW-DF2": 1.0, "RPBE": 1.0}, "energies": {"barrier_from_above_eV": {"r²SCAN+rVV10": 3.56, "HSE06+rVV10": 3.58, "rev-vdW-DF2": 3.27, "RPBE": 3.41}, "binding_energy_eV": {"r²SCAN+rVV10": 2.17, "HSE06+rVV10": 2.2, "rev-vdW-DF2": 2.25, "RPBE": 1.78}, "top_over_the_free_atom_eV": {"r²SCAN+rVV10": 1.39, "HSE06+rVV10": 1.38, "rev-vdW-DF2": 1.03, "RPBE": 1.62}, "deepest_minimum_over_the_solid_metal_eV": {"r²SCAN+rVV10": 0.87}, "top_over_the_solid_metal_eV": {"r²SCAN+rVV10": 4.42}}, "agreement": {"barrier_from_above": "The 4 functionals span 0.31 eV (9% of r²SCAN+rVV10's value), and agree on the sign.", "binding_energy": "The 4 functionals span 0.47 eV (22% of r²SCAN+rVV10's value), and agree on the sign.", "top_over_the_free_atom": "The 4 functionals span 0.59 eV (42% of r²SCAN+rVV10's value), and agree on the sign."}, "rates": {"about": "log₁₀ of the passages a second of an atom at the upper landing, by Arrhenius's law with an assumed, and not calculated, attempt frequency of 10¹³ per second. It leaves out getting away on the far side, and the atom's leaving by easier ways.", "at_100_C": {"r²SCAN+rVV10": -35.1, "HSE06+rVV10": -35.4, "rev-vdW-DF2": -31.2, "RPBE": -33.1, "spread_in_decades": 4.2}, "at_400_C": {"r²SCAN+rVV10": -13.7, "HSE06+rVV10": -13.8, "rev-vdW-DF2": -11.5, "RPBE": -12.5, "spread_in_decades": 2.3}}, "landing_from_above": {"height_A": 3.3, "nearest_neighbours_A": {"Se": [2.76, 2.76, 2.78]}, "guest_hirshfeld_moment_muB": 0.0, "guest_bader_charge_e": 0.64, "largest_move_of_a_sheet_atom_A": 0.07, "cell_moment_muB": {"r²SCAN+rVV10": 1.0, "HSE06+rVV10": 1.0, "rev-vdW-DF2": 1.0, "RPBE": 1.0}, "about_the_moments": "On the finer k-mesh r²SCAN+rVV10 gives the cell 0.53 μB, so these moments, and the splitting of any levels, come partly from the coarser one.", "highest_filled_and_lowest_empty_level_from_the_upper_vacuum_eV": {"r²SCAN+rVV10": [-4.76, -4.68], "HSE06+rVV10": [-4.77, -4.54]}}, "top_of_the_path": {"height_A": -0.61, "nearest_neighbours_A": {"Se": [2.29, 2.53], "Hf": [2.51, 2.97]}, "guest_hirshfeld_moment_muB": 0.0, "guest_bader_charge_e": 0.5, "sheet_bonds_opened": ["Hf–Se from 2.67 to 4.56 Å", "Hf–Se from 2.67 to 3.77 Å", "Hf–Se from 2.67 to 3.82 Å"], "sheet_bonds_made": ["Hf–Se from 4.61 to 2.94 Å"], "largest_move_of_a_sheet_atom_A": 1.47, "cell_moment_muB": {"r²SCAN+rVV10": 1.0, "HSE06+rVV10": 1.0, "rev-vdW-DF2": 1.0, "RPBE": 1.0}, "about_the_moments": "On the finer k-mesh r²SCAN+rVV10 gives the cell 0.33 μB, so these moments, and the splitting of any levels, come partly from the coarser one.", "highest_filled_and_lowest_empty_level_from_the_upper_vacuum_eV": {"r²SCAN+rVV10": [-4.98, -4.83], "HSE06+rVV10": [-5.04, -4.71]}, "energy_of_bending_the_sheet_alone_eV": 4.4}, "path": {"about": "From above to below, in r²SCAN+rVV10, without the finer mesh. Energies count from the landing from above, and the images' include the smearing's entropy.", "steps": [{"minimum_eV": 0.0, "height_A": 3.3, "nearest_neighbours_A": {"Se": [2.76, 2.76, 2.78]}}, {"hop": "climbed", "top_eV": 2.93, "images_height_A": [3.3, 3.46, 1.72, 1.29, 0.39, -0.61, -1.69, -3.29, -1.59], "images_eV": [0.0, 0.01, 1.89, 1.79, 2.19, 2.93, 1.97, 0.4, 1.85], "images_cell_moment_muB": [1.0, 1.0, 1.0, 1.0, 1.0, 1.0, 1.0, 1.0, 1.0], "its_dips_relaxed": [{"minimum_eV": 1.76, "height_A": 1.35, "nearest_neighbours_A": {"Se": [2.37, 2.37], "Hf": [2.59]}}, {"minimum_eV": 0.0, "height_A": -3.47, "nearest_neighbours_A": {"Se": [2.8, 2.8, 2.8], "Hf": [3.55]}}]}, {"minimum_eV": 1.85, "height_A": -1.59, "nearest_neighbours_A": {"Se": [2.28], "Hf": [2.56]}}, {"hop": "climbed", "top_eV": 2.1, "images_height_A": [-1.59, -1.62, -1.63, -1.78, -2.48, -3.07, -3.3], "images_eV": [1.85, 1.91, 2.1, 2.02, 1.29, 0.29, 0.0], "images_cell_moment_muB": [1.0, 1.0, 1.0, 1.0, 1.0, 1.0, 1.0]}, {"minimum_eV": 0.0, "height_A": -3.3, "nearest_neighbours_A": {"Se": [2.76, 2.76, 2.78]}}], "higher_paths_tops_eV": [3.43]}, "structures": {"about": "Cartesian positions in Å, from r²SCAN+rVV10, of the guest and of 24 of the sheet's atoms about its way.", "cell": [[15.019, 0.0, 0.0], [-7.51, 13.007, 0.0], [0.0, 0.0, 17.0]], "empty": ["Hf -0.94 1.63 0.00", "Se 0.94 0.54 1.56", "Se -0.94 -0.54 -1.55", "Hf -2.82 4.88 0.00", "Se -0.94 3.79 1.56", "Se -2.82 2.71 -1.56", "Hf 0.94 -1.63 0.00", "Se 2.82 -2.71 1.55", "Se 0.94 -3.79 -1.56", "Hf 2.81 1.63 0.00", "Se 4.69 0.54 1.56", "Se 2.82 -0.54 -1.56", "Hf 0.94 4.88 0.00", "Se 2.82 3.79 1.55", "Se 0.94 2.71 -1.56", "Se -4.69 -2.71 1.56", "Hf -4.69 1.62 0.00", "Se -2.82 0.54 1.56", "Se -4.69 -0.54 -1.56", "Se -4.69 3.79 1.56", "Hf -0.94 -4.88 0.00", "Hf -2.82 -1.62 0.00", "Se -0.94 -2.71 1.56", "Se -2.82 -3.79 -1.55"], "landing_from_above": ["Ga -0.95 -0.55 3.29", "Hf -0.93 1.66 -0.05", "Se 0.94 0.54 1.56", "Se -0.93 -0.54 -1.55", "Hf -2.82 4.89 0.00", "Se -0.94 3.78 1.55", "Se -2.82 2.71 -1.56", "Hf 0.96 -1.64 -0.05", "Se 2.80 -2.70 1.55", "Se 0.94 -3.80 -1.56", "Hf 2.85 1.65 -0.03", "Se 4.68 0.54 1.58", "Se 2.82 -0.53 -1.57", "Hf 0.94 4.89 0.00", "Se 2.81 3.78 1.57", "Se 0.95 2.71 -1.58", "Se -4.68 -2.70 1.55", "Hf -4.75 1.65 -0.03", "Se -2.81 0.54 1.56", "Se -4.70 -0.53 -1.57", "Se -4.68 3.78 1.57", "Hf -0.94 -4.94 -0.03", "Hf -2.84 -1.64 -0.05", "Se -0.94 -2.70 1.56", "Se -2.81 -3.81 -1.57"], "top_of_the_path": ["Ga -1.41 0.62 -1.00", "Hf -0.46 2.90 -0.56", "Se 0.65 0.75 0.81", "Se -1.05 -1.36 -2.09", "Hf -2.95 4.96 0.31", "Se -0.90 3.88 1.82", "Se -2.96 3.02 -1.55", "Hf 0.94 -1.78 -0.21", "Se 2.74 -2.60 1.51", "Se 0.93 -4.01 -1.56", "Hf 2.83 1.59 -0.40", "Se 4.58 0.52 1.39", "Se 2.85 -0.68 -1.78", "Hf 1.08 5.25 0.70", "Se 2.84 3.54 1.58", "Se 1.38 2.80 -2.22", "Se -4.71 -2.63 1.60", "Hf -4.76 1.62 -0.10", "Se -2.73 0.42 1.16", "Se -4.76 -0.58 -1.68", "Se -4.72 3.63 1.68", "Hf -0.97 -4.95 0.15", "Hf -2.91 -1.81 -0.16", "Se -0.92 -2.65 1.46", "Se -2.88 -4.12 -1.54"]}, "notes_on_the_results": {"doubts": ["The finer k-mesh moved r²SCAN+rVV10's barrier from 2.93 to 3.56 eV, so it probably depends on the cell's size too. On that mesh the guest leaves a band partly filled, which at this coverage costs an energy that a lone atom wouldn't pay."]}, "run_times": ["relaxation with r²SCAN+rVV10 in our DFT code (3 atoms): 8 s on 8 vCPUs (AMD EPYC).", "starting structures, relaxed by the learned potential PET-MAD-S 1.6 (48 atoms): 27 s on 4 vCPUs (AMD EPYC).", "r²SCAN+rVV10 relaxations in our DFT code, with searches for lower electronic states, 12 runs (48 to 49 atoms): 54 to 1,146 s each on 16 vCPUs (AMD EPYC, Intel Xeon).", "a search for resting places and paths, by the learned potential PET-MAD-S 1.6 (49 atoms): 364 s on 8 vCPUs (AMD EPYC).", "r²SCAN+rVV10 climbing elastic band in our DFT code, with a search for lower electronic states at its top, 4 runs (49 atoms): 1,406 to 3,376 s each on 16 vCPUs (AMD EPYC, Intel Xeon).", "single points in our DFT code, with searches for lower electronic states, by r²SCAN+rVV10, rev-vdW-DF2, RPBE, 5 runs (1 to 49 atoms): 333 to 1,011 s each on 16 vCPUs (AMD EPYC, AMD EPYC 9755).", "HSE06+rVV10 single point in our DFT code, started from r²SCAN+rVV10's, with searches for lower electronic states, 2 runs (49 atoms): 38 to 47 s each on one H100.", "single points in our DFT code, with searches for lower electronic states, by r²SCAN+rVV10 (48 atoms): 341 s on 16 vCPUs (Intel Xeon).", "HSE06+rVV10 single point in our DFT code, started from r²SCAN+rVV10's, with searches for lower electronic states, 2 runs (1 to 48 atoms): 27 to 32 s each on one H200.", "r²SCAN+rVV10 relaxation of the solid metal in our DFT code (4 atoms): 25 s on 8 vCPUs (AMD EPYC)."]}